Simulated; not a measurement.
{"formula": "Hf3Zr3ZnBi2", "space_group": "P-62m", "property": "optical response and colour of a metal", "method": {"name": "r²SCAN", "program": "dft", "known_error": "In our tests on 21 metals, its reflectance near 633 nm missed the measured one by 4 percentage points in the median, but by 19 to 28 in copper, TiN and AuAl₂, and in an earlier test by 38 in VN."}, "notes": ["The spectrum is that of independent particles, without local fields or spin–orbit coupling. The free electrons' damping isn't calculated, but taken as 0.1 eV. The transitions between bands are smeared by 0.1 eV, and their lifetimes, which would smooth peaks and dips, are left out.", "A reflectance is a flat surface's at normal incidence, and the colour is that of its mirror reflection in daylight. They and ε are means over polarisations. The film is free-standing and has that mean ε, and the sunlight is AM1.5G. The sphere is far smaller than the wavelength, and a value for a range is a mean over photon energy.", "The lowest plasmon is taken as the first energy at which ε₁ rises through zero with an ε₂ under 2, or under 5 if that zero is sharp. The strongest peak of energy loss can lie far higher. Over 8 eV ε₁ often grazes zero, so the plasmon can be many eV wide, and another zero could have counted. Its energy hasn't been tested against measurement."], "structure": {"cell": {"a": 7.698, "c": 3.905}, "sites": [["Hf", "3f", 0.2352, 0, 0], ["Zr", "3g", 0.6038, 0, 0.5], ["Zn", "1b", 0, 0, 0.5], ["Bi", "2c", "1/3", "2/3", 0]], "relaxed_in": "r²SCAN", "starting_structure": "a calculated one from the Open Quantum Materials Database"}, "values": {"unscreened_plasma_energy_of_free_electrons_eV": 2.52, "least_unscreened_plasma_energy_over_polarisations_eV": 1.55, "polarisation_of_plasmon_and_onset": "along c", "lowest_plasmon_eV": 16.9, "interband_onset_eV": null, "reflectance_percent": {"450 nm": 46, "550 nm": 51, "633 nm": 51, "650 nm": 51}, "permittivity_at_633_nm": {"ε1": 4.4, "ε2": 20}, "interband_ε2": {"0.5 eV": 31, "0.75 eV": 27, "1 eV": 28, "1.25 eV": 25, "1.5 eV": 23, "2 eV": 19, "3 eV": 14, "5 eV": 9.8}, "colour_CIELAB": {"L*": 76, "a*": -3, "b*": 4, "C*": 5}, "sunlight_absorbed_by_an_opaque_piece_percent": 48, "daylight_through_a_10_nm_film_percent": 23, "width_of_hyperbolic_range_eV": 0.0, "absorption_of_a_small_sphere_in_water_um2_per_um3": {"400 to 700 nm": 14, "700 to 1350 nm": 4.5}, "mean_interband_ε2_from_800_to_2500_nm": 27}, "ground_state": {"method": "r²SCAN", "program": "dft", "energy_above_hull_meV_per_atom": 0, "magnetic_order": "none"}, "notes_on_the_results": {"notes": ["The free electrons' plasma energy is 2.52 eV (1.5 across c and 3.8 along c). The plasmon is given for light polarised along c, where the crystal conducts best. That polarisation's ε₁ first rises through zero at 0.83 eV, but with an ε₂ of 13 that is too damped to count as a plasmon. The lowest zero that is sharp, or has little loss, is the plasmon at 16.90 eV.", "Up to 8 eV, the mean ε₂ of the transitions between bands has local peaks of 15 at 4.1 eV and 9.6 at 6.4 eV. For light polarised along c, the ε₂ of the transitions between bands is already over 1 at 0.3 eV, the lowest energy that is looked at, so no onset is given. A clear window, in which it stays under 1 just above the plasmon, is looked for only where the plasmon lies under 5 eV.", "The absorption of a small sphere of it in water has no strong, clear peak between 0.5 and 5 eV, but rises to 54 μm² per μm³ by 5 eV. The sphere's plasmon needs ε₁ near −3.5 and a small ε₂.", "From 0.3 eV, the lowest energy that is looked at, to 0.82 eV, ε₁ is negative for one polarisation and positive for another, and that is the widest of several such stretches. But to count as hyperbolic it has to be larger in size than ε₂ in both, and no such range is 0.05 eV wide. Within that stretch it comes nearest at 0.76 eV, where ε is 19 + 33i across c and −8.8 + 15i along c."]}, "run_times": {"this_property": ["r²SCAN single point with independent-particle optics (9 atoms, 396 k-points, 166 bands, k·p interpolation between the k-points): 2.1 min on 4 vCPUs (AMD EPYC)."]}}